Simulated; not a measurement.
{"title": "On MgF₂(110), AlCl₂(CH₃) hands one Cl to one Mg atom, and leaves with one of the surface's halogen atoms", "sort": "barrier of a ligand exchange", "process": "A model of a step in thermal atomic layer etching. Materials and reagents are varied systematically, so this pair needn't be a known or workable etch.", "equation": "F* + AlCl₂(CH₃) → Cl* + AlFCl(CH₃)", "notation": "A star marks what is bound to the surface. Each gas is the one written molecule, though some would condense or form dimers, as those of Al and Ga do strongly.", "surface": "MgF₂(110). The reacting atom is one of the top Mg atoms, chosen for its low coordination. It starts with 5 F as neighbours, of which no F is terminal. Only paths that hand the ligand to that atom were searched.", "series": [{"series": "On fluorides and fluorinated surfaces, AlCl₂(CH₃) hands one Cl to a metal atom, and leaves with one of the surface's halogen atoms", "what_changes": "the surface", "here": "MgF₂(110)"}, {"series": "On the (110) face of a rutile difluoride, AlCl₂(CH₃) hands one Cl to a metal atom, and leaves with one of the surface's halogen atoms", "what_changes": "the compound", "here": "MgF₂"}, {"series": "On MgF₂(110), a reagent hands one Cl to one Mg atom, and leaves with one of the surface's halogen atoms", "what_changes": "the reagent", "here": "AlCl₂(CH₃)"}, {"series": "On MgF₂(110), a compound of Al hands one Cl to one Mg atom, and leaves with one of the surface's halogen atoms", "what_changes": "the ligands that stay", "here": "AlCl₂(CH₃)"}], "method": {"slab": "The slab was cut from the crystal, at r²SCAN+rVV10's lattice, as a stoichiometric and nonpolar one whose ending the learned potential PET-MAD chose. Both its sides were relaxed in r²SCAN+rVV10 before its lowest atoms were held. For this record DFT relaxed all but the 40 held atoms of the slab's 144 (Mg₄₈F₉₆), in a periodic cell of 13.02 by 13.78 Å at 62° (1.58 nm²) that is 25 Å high.", "dft": "Plane-wave PAW DFT, with a cutoff of 570 eV (around which the plane waves fade out), the Γ point alone, Gaussian smearing of 0.02 eV and a dipole correction. Each gas is one molecule in a box, at the same cutoff. Structures were converged on r²SCAN+rVV10's own forces, to 0.03 eV/Å unless a doubt says otherwise, by our optimiser, in which a learned potential only chooses the next point. Each energy is then a single point with a search for lower electronic states, magnetic ones included. The values in HSE06-D3(BJ), rev-vdW-DF2, RPBE and ωB97M-V are such single points on r²SCAN+rVV10's structures, and not those methods' own minima or saddles. RPBE has no dispersion term, so can put a state that dispersion binds, as it does a large adsorbed molecule, far too high.", "search": "Paths were searched with the potential PET-MAD (PET-MAD-S 1.6, learned from r²SCAN without spin), with D3(BJ) added. From 32 choices of reacting atoms it relaxed 238 poses with the bonds half made, tried to climb from 46 of them to saddles, and drove the bonds from 20 other starts, and found 29 paths, repeats included. The choices were of these sorts: Al goes to a bridging F that isn't bonded to that Mg atom; Al goes to a bridging F of the same Mg atom. 6 of the lowest paths were then tried in DFT. The record gives one that runs downhill from the gas if there is one, and otherwise the lowest, preferring those without side reactions. A lower path, or another reaction altogether, may exist. Any barrier between the gas and the path's start wasn't searched for in DFT. Where a path's products lie above its saddle, it was ranked mostly by their energy in the potential. The potential also searched for deeper bound states, from about 30 starts in which the ligand had already passed.", "zero_point_terms": "They are harmonic, from the vibrations of 16 atoms at and around the reacting bonds, with all the others held."}, "known_errors": ["This sort missed our check against the temperatures at which chlorosilanes begin to exchange Cl for F on fluoride powders, which tests only an order. Over 14 cases, the path's highest point over the free reagent in r²SCAN+rVV10 put 16 of 22 like pairs (73%) in the measured order, where the mark was 75% and chance gives 50%. No other reagent or sort of surface was tested. Si(CH₃)₄, which doesn't react, lay above SiCl₄ on 5 of the 5 fluorides that have both values, where the mark was 5 of 6. No single step's measured barrier was found.", "A search with twice the effort and another seed led DFT to a highest saddle or a product over 0.1 eV lower in 8 of 28 repeated cases (by up to 1.19 eV), and to another sort of outcome in 3. On bare oxides alone, it found a lower one in 4 of 7. A finer k-mesh changed 14 cases' energies by 0.003 eV on average (0.4% of their mean size), and by at most 0.01.", "Molecules and crystals passed our check of the changes between like cases, against measured or tabulated enthalpies, which include the vibrations that these energies lack. r²SCAN+rVV10's mean errors, with their shares of the enthalpies' mean size, were 0.17 eV (5%) for 19 sublimations of halides, 0.10 eV (9%) for 13 gaseous dimers and adducts, 0.31 eV (33%) for 9 gas reactions that each exchange two to four F for Cl (half of it from InF₃ alone) and 0.33 eV (35%) for 4 reactions that form gaseous acetylacetonates. In the first two groups its values mostly lie above the enthalpies. On r²SCAN+rVV10's structures the four shares were 4, 8, 50 and 52% in HSE06-D3(BJ); 11, 10, 39 and 46% in rev-vdW-DF2; 43, 42, 41 and 53% in RPBE; 4, 5, 35 and 24% in ωB97M-V.", "Energies are electronic ones, extrapolated to no smearing, with no zero-point, thermal or entropy terms and no spin–orbit coupling. They hold for this slab and coverage, and the slab's size wasn't varied for this case."], "doubts": ["Some of these results are doubtful; see the notes after them."], "reacting_bonds": {"site_and_mechanism": "Al goes to a bridging F that isn't bonded to that Mg atom", "bonds_to_form": ["Cl147–Mg47", "Al145–F133"], "bonds_to_break": ["Al145–Cl147"]}, "outcome": "No saddle was found on this path. The atoms were dragged into the product's bonding, and fell out of it when they were let go. So as far as it was followed, this path needs only the rise to the products apart. The rest of the way to the gas wasn't calculated. Off this path, a larger rise is the leaving molecule's desorption (with any later settling of the surface), after the exchange, from the most strongly bound state that a separate search found.", "values": [{"quantity": "rise with no saddle", "definition": "The energy of the products apart less that of the adsorbed complex. r²SCAN+rVV10 found no saddle on the way. The other methods didn't test for one.", "eV": {"r²SCAN+rVV10": 2.45, "HSE06-D3(BJ)": 2.37, "rev-vdW-DF2": 2.09, "RPBE": 1.1, "ωB97M-V": 2.38}, "agreement": "The slab's 4 methods with dispersion span 0.36 eV, or 15% of r²SCAN+rVV10's value.", "zero_point_term_to_add_eV": {"r²SCAN+rVV10": -0.05}}, {"quantity": "adsorption energy", "definition": "The energy of the adsorbed complex less that of the reactants apart. It's negative where the gas binds. That state is a chemically bound adduct, with Al145–F134 formed. Only places near the reacting sites were searched.", "eV": {"r²SCAN+rVV10": -2.34, "HSE06-D3(BJ)": -2.31, "rev-vdW-DF2": -1.93, "RPBE": -0.8, "ωB97M-V": -2.3}, "agreement": "The slab's 4 methods with dispersion agree on the sign, and span 0.41 eV, or 18% of r²SCAN+rVV10's value. RPBE, without dispersion, has the same sign as r²SCAN+rVV10.", "zero_point_term_to_add_eV": {"r²SCAN+rVV10": 0.04}}, {"quantity": "reaction energy", "definition": "The energy of the products apart less that of the reactants apart. It's negative where the step releases energy. The surface after was relaxed from this path's end, and may not be in its lowest form.", "eV": {"r²SCAN+rVV10": 0.11, "HSE06-D3(BJ)": 0.06, "rev-vdW-DF2": 0.16, "RPBE": 0.3, "ωB97M-V": 0.08}, "agreement": "The slab's 4 methods with dispersion agree on the sign, and span 0.10 eV, or 91% of r²SCAN+rVV10's value. RPBE, without dispersion, has the same sign as r²SCAN+rVV10.", "zero_point_term_to_add_eV": {"r²SCAN+rVV10": 0.0}}, {"quantity": "energy of the deepest bound state that a separate search found", "definition": "From the reactants apart. The potential proposed it, and DFT relaxed it. The way into it wasn't calculated. In it the exchange is done, and the molecule that is to leave is still adsorbed. It has the bonds Mg34–Cl147 2.39, Mg36–Cl147 2.39, Mg41–Cl146 2.56, Mg42–F133 1.97, F129–Al145 1.82, F133–Al145 1.72, Al145–Cl146 2.21 and Al145–C148 1.92 Å.", "eV": {"r²SCAN+rVV10": -2.48, "HSE06-D3(BJ)": -2.44, "rev-vdW-DF2": -2.03, "RPBE": -0.94, "ωB97M-V": -2.43}, "agreement": "The slab's 4 methods with dispersion agree on the sign, and span 0.45 eV, or 18% of r²SCAN+rVV10's value. RPBE, without dispersion, has the same sign as r²SCAN+rVV10."}, {"quantity": "rise from that state", "definition": "The energy of the leaving gas and the surface after the step, less that state's. It is the leaving molecule's desorption (with any later settling of the surface), after the exchange, from the most strongly bound state that a separate search found. It matters only if the molecule reaches that state. The other values count from the path's own states.", "eV": {"r²SCAN+rVV10": 2.59, "HSE06-D3(BJ)": 2.5, "rev-vdW-DF2": 2.19, "RPBE": 1.24, "ωB97M-V": 2.51}, "agreement": "The slab's 4 methods with dispersion span 0.40 eV, or 15% of r²SCAN+rVV10's value."}], "notes": ["Once the gas had left, the ligand moved to another atom, from Mg47 to Mg34 and Mg36.", "DFT also converged a saddle of a proposed path, at -1.80 eV from the reactants apart, which isn't on the path that is given."], "states": {"about": "All of these are r²SCAN+rVV10's, unless a key names another method. An atom's number is its place in the cell, and a bonded neighbour is any atom within about 1.3 times the sum of the covalent radii, which at a saddle can be a mere contact. Energies count from the surface before the step, with any arriving gas far away. Stiff vibrations are the harmonic ones above 1300 cm⁻¹, of the atoms around the reacting bonds alone. A slab's gap and edges are those of the whole thin slab at its k-points, surface states and underside included, so they aren't the material's own. Where a molecule has no bound empty level, its LUMO is a state of its box. The dipole is the whole cell's, and is positive where its positive end is on top.", "in_order": [{"state": "the surface before the step", "is": "a minimum", "bonded_neighbours_Å": {"Mg47": "F111 1.91, F96 1.96, F128 1.96, F121 1.96, F118 1.96", "F133": "Mg34 1.90, Mg36 1.90"}, "bader_charges_e": {"Mg47": 1.8, "F133": -0.89}, "gap_eV": {"r²SCAN+rVV10": 6.8, "HSE06-D3(BJ)": 8.13}, "band_edges_from_the_vacuum_eV": {"r²SCAN+rVV10": {"highest_filled": -9.2, "lowest_empty": -2.39}, "HSE06-D3(BJ)": {"highest_filled": -10.34, "lowest_empty": -2.21}}, "dipole_e_Å": 0.0}, {"state": "the arriving gas", "is": "a molecule of AlCH₃Cl₂", "lengths_Å": {"Al145–Cl147": 2.09}, "stiff_vibrations_per_cm": [1441, 1443, 3030, 3098, 3125], "bonded_neighbours_Å": {"Al145": "C148 1.92, Cl147 2.09, Cl146 2.09", "Cl147": "Al145 2.09"}, "bader_charges_e": {"Al145": 2.39, "Cl147": -0.83}, "homo_lumo_gap_eV": {"r²SCAN+rVV10": 6.51, "HSE06-D3(BJ)": 7.2}}, {"state": "the adsorbed complex", "is": "a minimum off the path, the lowest that was found with the gas whole, which may lie at another site", "energy_eV": -2.34, "lengths_Å": {"Al145–Cl147": 2.3, "Al145–F134": 1.94, "Al145–F133": 1.94}, "stiff_vibrations_per_cm": [1447, 1452, 3018, 3093, 3099], "bonded_neighbours_Å": {"F133": "Al145 1.94, Mg36 1.98, Mg34 2.14", "F134": "Al145 1.94, Mg36 1.98, Mg38 2.15", "Al145": "C148 1.93, F134 1.94, F133 1.94, Cl147 2.30, Cl146 2.30", "Cl147": "Al145 2.30, Mg47 2.46"}, "bader_charges_e": {"F133": -0.92, "F134": -0.92, "Al145": 2.49, "Cl147": -0.84, "sum over the atoms from the gas": 0.08}, "gap_eV": {"r²SCAN+rVV10": 4.89, "HSE06-D3(BJ)": 5.74}, "dipole_e_Å": -0.24, "other_bonds_since_the_reactants": "Mg48–Cl146 and F134–Al145 formed"}, {"state": "the path's start", "is": "a minimum", "energy_eV": -2.02, "lengths_Å": {"Cl147–Mg47": 2.48, "Al145–F133": 1.83, "Al145–Cl147": 2.24}}, {"state": "the path's end", "is": "no minimum, but the point to which the atoms were dragged", "energy_eV": -1.36, "lengths_Å": {"Cl147–Mg47": 2.38, "Al145–F133": 1.78, "Al145–Cl147": 2.85}}, {"state": "the surface after the step", "is": "a minimum", "lengths_Å": {"Cl147–Mg47": 3.78}, "bonded_neighbours_Å": {"Mg47": "F111 1.92, F128 1.96, F96 1.96, F118 1.97, F121 1.97", "Cl147": "Mg34 2.39, Mg36 2.39"}, "bader_charges_e": {"Mg47": 1.8, "Cl147": -0.84}, "gap_eV": {"r²SCAN+rVV10": 5.3, "HSE06-D3(BJ)": 6.14}, "band_edges_from_the_vacuum_eV": {"r²SCAN+rVV10": {"highest_filled": -7.89, "lowest_empty": -2.58}, "HSE06-D3(BJ)": {"highest_filled": -8.53, "lowest_empty": -2.39}}, "dipole_e_Å": -0.18, "other_bonds_since_the_reactants": "Mg34–Cl147 and Mg36–Cl147 formed"}, {"state": "the leaving gas", "is": "a molecule of AlCH₃ClF", "lengths_Å": {"Al145–F133": 1.64}, "stiff_vibrations_per_cm": [1443, 1445, 3030, 3100, 3125], "bonded_neighbours_Å": {"F133": "Al145 1.64", "Al145": "F133 1.64, C148 1.92, Cl146 2.09"}, "bader_charges_e": {"F133": -0.89, "Al145": 2.44}, "homo_lumo_gap_eV": {"r²SCAN+rVV10": 6.88, "HSE06-D3(BJ)": 7.4}}]}, "structures": {"about": "Positions in Å of the reacting groups and the atoms that hold them, with the vacuum along +z. The minima and saddles are r²SCAN+rVV10's. The slab is periodic in its plane, so two bonded atoms may be printed a cell apart.", "the path's start": "Mg34 6.52 1.46 13.83; Mg36 6.52 4.62 13.81; Mg47 3.26 3.03 13.86; F96 2.03 4.58 13.86; F111 3.25 3.04 11.86; F118 4.54 1.50 13.76; F121 4.54 4.58 13.79; F128 2.03 1.49 13.84; F133 6.37 3.07 15.18; Al145 5.66 3.16 16.86; Cl146 6.34 1.40 17.81; Cl147 3.51 2.94 16.33; C148 6.02 4.84 17.73; H149 7.08 5.07 17.74; H150 5.51 5.69 17.27; H151 5.69 4.77 18.77", "the surface after the step": "Mg34 6.51 1.45 13.93; Mg36 6.51 4.62 13.93; Mg47 3.28 3.04 13.73; F96 2.04 4.55 13.91; F111 3.25 3.04 11.81; F118 4.50 1.50 13.85; F121 4.50 4.57 13.85; F128 2.04 1.52 13.92; Cl147 6.49 3.04 15.72", "the deeper bound state": "Mg34 6.56 1.44 13.92; Mg36 6.53 4.63 13.92; Mg41 -3.20 0.02 13.86; Mg42 -3.26 3.06 13.78; Mg47 3.36 3.04 13.72; F96 2.03 4.50 14.01; F111 3.24 3.04 11.81; F118 4.52 1.48 13.80; F121 4.50 4.60 13.80; F128 2.06 1.56 13.94; F129 -0.33 2.80 15.19; F133 -2.85 3.24 15.69; Al145 -1.58 2.32 16.42; Cl146 -2.59 0.36 16.32; Cl147 6.37 3.04 15.69; C148 -0.90 2.78 18.15; H149 -0.07 2.13 18.45; H150 -0.53 3.81 18.18; H151 -1.67 2.69 18.92"}, "notes_on_the_results": {"doubts": ["The path was followed only to where the leaving halogen is still bonded to the surface, so a saddle may follow, and the rise may be larger."]}, "run_times": ["search for a molecule's low forms with the learned potential OrbMol-v2, 2 runs (7 atoms): 12 to 16 s each on 8 vCPUs (AMD EPYC).", "search for the step's paths with the learned potential PET-MAD and D3(BJ) (151 atoms): 6,067 s on 16 vCPUs (Intel Xeon).", "r²SCAN+rVV10 relaxation, with the learned potential PET-MAD choosing the steps, 11 runs (144 to 151 atoms): 34 to 194 s each on 16 vCPUs (AMD EPYC, Intel Xeon).", "r²SCAN+rVV10 single point, with a search for lower electronic states, 13 runs (144 to 151 atoms): 54 to 289 s each on 16 vCPUs (AMD EPYC, Intel Xeon, Intel Xeon 6975P-C).", "r²SCAN+rVV10 relaxation of a molecule in the DFT code, with the learned potential PET-MAD choosing the steps, 3 runs (7 atoms): 19 to 62 s each on 8 vCPUs (AMD EPYC, Intel Xeon).", "r²SCAN+rVV10 single point of a molecule in the DFT code, with a search for lower electronic states, 5 runs (7 atoms): 25 to 82 s each on 8 vCPUs (AMD EPYC, Intel Xeon).", "r²SCAN+rVV10 search for saddles and their ends in the DFT code, with the learned potential PET-MAD choosing the steps (151 atoms): 2,384 s on 16 vCPUs (Intel Xeon).", "rev-vdW-DF2 single point of a molecule in the DFT code, with a search for lower electronic states, 4 runs (7 atoms): 22 to 67 s each on 8 vCPUs (AMD EPYC).", "RPBE single point of a molecule in the DFT code, with a search for lower electronic states, 4 runs (7 atoms): 15 to 33 s each on 8 vCPUs (AMD EPYC).", "HSE06-D3(BJ) single point of a molecule in the DFT code, with a search for lower electronic states, 4 runs (7 atoms): 30 to 79 s each on 8 vCPUs (AMD EPYC).", "ωB97M-V single point of a molecule in the DFT code, with a search for lower electronic states, 2 runs (7 atoms): 51 to 94 s each on 8 vCPUs (AMD EPYC).", "rev-vdW-DF2 single point, with a search for lower electronic states, 4 runs (144 to 151 atoms): 40 to 205 s each on 16 vCPUs (AMD EPYC, Intel Xeon).", "RPBE single point, with a search for lower electronic states, 4 runs (144 to 151 atoms): 31 to 114 s each on 16 vCPUs (AMD EPYC, Intel Xeon).", "HSE06-D3(BJ) single point, with a search for lower electronic states, 2 runs (144 atoms): 271 to 401 s each on 16 vCPUs (AMD EPYC, Intel Xeon).", "ωB97M-V single point, with a search for lower electronic states, 2 runs (144 atoms): 1,090 to 1,179 s each on 16 vCPUs (AMD EPYC, Intel Xeon).", "rev-vdW-DF2 single points on 2 structures in the DFT code, with a search for lower electronic states (151 atoms): 132 s on 16 vCPUs (Intel Xeon).", "RPBE single points on 2 structures in the DFT code, with a search for lower electronic states (151 atoms): 120 s on 16 vCPUs (Intel Xeon 6975P-C).", "HSE06-D3(BJ) single points on 2 structures in the DFT code, with a search for lower electronic states (151 atoms): 32 s on one H100.", "ωB97M-V single points on 2 structures in the DFT code, with a search for lower electronic states (151 atoms): 76 s on one H100.", "r²SCAN+rVV10 force constants by finite differences in the DFT code, 3 runs (144 to 151 atoms): 739 to 1,505 s each on 16 vCPUs (Intel Xeon, Intel Xeon 6975P-C).", "r²SCAN+rVV10 force constants by finite differences in the DFT code, 2 runs (7 atoms): 154 to 228 s each on 8 vCPUs (AMD EPYC).", "search for bound states with the learned potential PET-MAD and D3(BJ) (151 atoms): 384 s on 16 vCPUs (AMD EPYC).", "HSE06-D3(BJ) single point, with a search for lower electronic states, 2 runs (144 to 151 atoms): 17 to 20 s each on one H100.", "ωB97M-V single point, with a search for lower electronic states (151 atoms): 34 s on one H100.", "ωB97M-V single point, with a search for lower electronic states (144 atoms): 32 s on one H200.", "search for low forms with the learned potential PET-MAD and D3(BJ) (144 atoms): 1,220 s on 16 vCPUs (AMD EPYC).", "r²SCAN+rVV10 relaxation of a molecule in the DFT code, with the learned potential OrbMol-v2 choosing the steps, 2 runs (7 atoms): 20 to 31 s each on 16 vCPUs (AMD EPYC).", "a run of the DFT code that needed more memory, 2 runs (7 atoms): 47 to 75 s each on 8 vCPUs (AMD EPYC).", "ωB97M-V single point of a molecule in the DFT code, with a search for lower electronic states, 2 runs (7 atoms): 16 to 18 s each on one H200."]}